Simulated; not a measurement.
{"series": "A molecule parts over two of the surface's atoms (the etchant: HF; the proton's relay: none; the atoms to which its halves are drawn: a cation and NH₂)", "what_changes": "the surface and its site", "about": "These values are gathered from the members' own records, and the series may have further members that aren't given here. A pair of members is compared in the methods that have both. The methods disagree on it if two put it in opposite orders, each by more than any stated margin, and it's otherwise too close to tell if one is within that margin. Signs are counted likewise. A percentage is null where the mean size is within the margin. Agreement between methods doesn't show that they're right.", "quantities": [{"quantity": "the barrier from the lowest earlier minimum on the surface to the saddle, in eV", "methods_and_checks": ["Plane-wave PAW DFT on slabs in VASP 6.6.1, with no zero-point terms. A learned potential proposed the structures, r²SCAN+rVV10 converged them, and any other method is a single point on those. This sort of step hasn't been checked against measurements. Where 17 saddles from the same search were set against experiments, mostly for small molecules on silicon and metals, r²SCAN+rVV10's energy from the gas was off by 0.38 eV on average (70% of their mean size), and too low in 16. These checks, and any counts of repeated searches, are from calculations in our DFT code, another code. The quickest 26 of 28 steps that were searched afresh in both codes had the same sort of outcome, though in one a search found only a part of the path. Their r²SCAN+rVV10 barriers and other energies differed by a mean 0.018 eV (under 2%), and by at most 0.05 eV but for two reaction energies (0.13 and 0.28 eV), whose searches probably found different products. The other 2 weren't compared. RPBE has no dispersion term, so can put a state that dispersion binds, as it does a large adsorbed molecule, far too high. The methods' agreement is therefore also counted without it."], "members": [{"member": "AlN(0001), with NH₂ on three in four of the top Al atoms and NH₃ on the rest; Al and NH₂", "note": "Its own record lists a doubt. Its path starts with one bond already parted, for which no saddle was located.", "r²SCAN+rVV10": 1.61, "HSE06-D3(BJ)": 1.62, "rev-vdW-DF2": 1.66, "RPBE": 2.0}, {"member": "AlN(10-10), with one NH₂ on each top Al and one H on each top N; Al and NH₂", "note": "Its own record lists a doubt. Its path starts with one bond already parted, for which no saddle was located.", "r²SCAN+rVV10": 0.62, "HSE06-D3(BJ)": 0.62, "rev-vdW-DF2": 0.61, "RPBE": 0.64}, {"member": "GaN(10-10), with one NH₂ on each top Ga and one H on each top N; Ga and NH₂", "note": "Only a later part of the step has a saddle."}], "agreement": {"margin": 0.03, "all methods but RPBE": {"on_each_member's_sign": {"agree": 2, "disagree": 0}, "on_each_pair's_order": {"agree": 1, "disagree": 0}}, "all methods": {"on_each_member's_sign": {"agree": 2, "disagree": 0}, "on_each_pair's_order": {"agree": 1, "disagree": 0}}, "HSE06-D3(BJ) against r²SCAN+rVV10": {"on_each_member's_sign": {"agree": 2, "disagree": 0}, "on_each_pair's_order": {"agree": 1, "disagree": 0}, "mean_difference": 0.005, "mean_absolute_difference_as_percent_of_the_mean_size": 0.4, "mean_absolute_difference_in_changes_between_members_as_percent_of_their_mean_size": 1.0}, "rev-vdW-DF2 against r²SCAN+rVV10": {"on_each_member's_sign": {"agree": 2, "disagree": 0}, "on_each_pair's_order": {"agree": 1, "disagree": 0}, "mean_difference": 0.02, "mean_absolute_difference_as_percent_of_the_mean_size": 2.7, "mean_absolute_difference_in_changes_between_members_as_percent_of_their_mean_size": 6.1}, "RPBE against r²SCAN+rVV10": {"on_each_member's_sign": {"agree": 2, "disagree": 0}, "on_each_pair's_order": {"agree": 1, "disagree": 0}, "mean_difference": 0.205, "mean_absolute_difference_as_percent_of_the_mean_size": 18.4, "mean_absolute_difference_in_changes_between_members_as_percent_of_their_mean_size": 37.4}}}, {"quantity": "the largest rise on the whole way from the reactants to the products, any desorption included, in eV", "methods_and_checks": ["Plane-wave PAW DFT on slabs in VASP 6.6.1, with no zero-point terms. A learned potential proposed the structures, r²SCAN+rVV10 converged them, and any other method is a single point on those. This sort of step hasn't been checked against measurements. Where 17 saddles from the same search were set against experiments, mostly for small molecules on silicon and metals, r²SCAN+rVV10's energy from the gas was off by 0.38 eV on average (70% of their mean size), and too low in 16. These checks, and any counts of repeated searches, are from calculations in our DFT code, another code. The quickest 26 of 28 steps that were searched afresh in both codes had the same sort of outcome, though in one a search found only a part of the path. Their r²SCAN+rVV10 barriers and other energies differed by a mean 0.018 eV (under 2%), and by at most 0.05 eV but for two reaction energies (0.13 and 0.28 eV), whose searches probably found different products. The other 2 weren't compared. RPBE has no dispersion term, so can put a state that dispersion binds, as it does a large adsorbed molecule, far too high. The methods' agreement is therefore also counted without it."], "members": [{"member": "AlN(0001), with NH₂ on three in four of the top Al atoms and NH₃ on the rest; Al and NH₂", "note": "Its own record lists a doubt. Its path starts with one bond already parted, for which no saddle was located.", "r²SCAN+rVV10": 1.61, "HSE06-D3(BJ)": 1.62, "rev-vdW-DF2": 1.66, "RPBE": 2.0}, {"member": "AlN(10-10), with one NH₂ on each top Al and one H on each top N; Al and NH₂", "note": "Its own record lists a doubt. Its path starts with one bond already parted, for which no saddle was located.", "r²SCAN+rVV10": 0.62, "HSE06-D3(BJ)": 0.62, "rev-vdW-DF2": 0.61, "RPBE": 0.64}, {"member": "GaN(10-10), with one NH₂ on each top Ga and one H on each top N; Ga and NH₂", "note": "Only a later part of the step has a saddle."}], "agreement": {"margin": 0.03, "all methods but RPBE": {"on_each_member's_sign": {"agree": 2, "disagree": 0}, "on_each_pair's_order": {"agree": 1, "disagree": 0}}, "all methods": {"on_each_member's_sign": {"agree": 2, "disagree": 0}, "on_each_pair's_order": {"agree": 1, "disagree": 0}}, "HSE06-D3(BJ) against r²SCAN+rVV10": {"on_each_member's_sign": {"agree": 2, "disagree": 0}, "on_each_pair's_order": {"agree": 1, "disagree": 0}, "mean_difference": 0.005, "mean_absolute_difference_as_percent_of_the_mean_size": 0.4, "mean_absolute_difference_in_changes_between_members_as_percent_of_their_mean_size": 1.0}, "rev-vdW-DF2 against r²SCAN+rVV10": {"on_each_member's_sign": {"agree": 2, "disagree": 0}, "on_each_pair's_order": {"agree": 1, "disagree": 0}, "mean_difference": 0.02, "mean_absolute_difference_as_percent_of_the_mean_size": 2.7, "mean_absolute_difference_in_changes_between_members_as_percent_of_their_mean_size": 6.1}, "RPBE against r²SCAN+rVV10": {"on_each_member's_sign": {"agree": 2, "disagree": 0}, "on_each_pair's_order": {"agree": 1, "disagree": 0}, "mean_difference": 0.205, "mean_absolute_difference_as_percent_of_the_mean_size": 18.4, "mean_absolute_difference_in_changes_between_members_as_percent_of_their_mean_size": 37.4}}}, {"quantity": "the saddle's energy from the gas, in eV", "methods_and_checks": ["Plane-wave PAW DFT on slabs in VASP 6.6.1, with no zero-point terms. A learned potential proposed the structures, r²SCAN+rVV10 converged them, and any other method is a single point on those. This sort of step hasn't been checked against measurements. Where 17 saddles from the same search were set against experiments, mostly for small molecules on silicon and metals, r²SCAN+rVV10's energy from the gas was off by 0.38 eV on average (70% of their mean size), and too low in 16. These checks, and any counts of repeated searches, are from calculations in our DFT code, another code. The quickest 26 of 28 steps that were searched afresh in both codes had the same sort of outcome, though in one a search found only a part of the path. Their r²SCAN+rVV10 barriers and other energies differed by a mean 0.018 eV (under 2%), and by at most 0.05 eV but for two reaction energies (0.13 and 0.28 eV), whose searches probably found different products. The other 2 weren't compared. RPBE has no dispersion term, so can put a state that dispersion binds, as it does a large adsorbed molecule, far too high. The methods' agreement is therefore also counted without it."], "members": [{"member": "AlN(0001), with NH₂ on three in four of the top Al atoms and NH₃ on the rest; Al and NH₂", "note": "Its own record lists a doubt. Its path starts with one bond already parted, for which no saddle was located.", "r²SCAN+rVV10": 0.71, "HSE06-D3(BJ)": 0.79, "rev-vdW-DF2": 0.82, "RPBE": 1.5}, {"member": "AlN(10-10), with one NH₂ on each top Al and one H on each top N; Al and NH₂", "note": "Its own record lists a doubt. Its path starts with one bond already parted, for which no saddle was located.", "r²SCAN+rVV10": -0.51, "HSE06-D3(BJ)": -0.41, "rev-vdW-DF2": -0.47, "RPBE": -0.04}, {"member": "GaN(10-10), with one NH₂ on each top Ga and one H on each top N; Ga and NH₂", "note": "Only a later part of the step has a saddle."}], "agreement": {"margin": 0.03, "all methods but RPBE": {"on_each_member's_sign": {"agree": 2, "disagree": 0}, "on_each_pair's_order": {"agree": 1, "disagree": 0}}, "all methods": {"on_each_member's_sign": {"agree": 2, "disagree": 0}, "on_each_pair's_order": {"agree": 1, "disagree": 0}}, "HSE06-D3(BJ) against r²SCAN+rVV10": {"on_each_member's_sign": {"agree": 2, "disagree": 0}, "on_each_pair's_order": {"agree": 1, "disagree": 0}, "mean_difference": 0.09, "mean_absolute_difference_as_percent_of_the_mean_size": 14.8, "mean_absolute_difference_in_changes_between_members_as_percent_of_their_mean_size": 1.6}, "rev-vdW-DF2 against r²SCAN+rVV10": {"on_each_member's_sign": {"agree": 2, "disagree": 0}, "on_each_pair's_order": {"agree": 1, "disagree": 0}, "mean_difference": 0.075, "mean_absolute_difference_as_percent_of_the_mean_size": 12.3, "mean_absolute_difference_in_changes_between_members_as_percent_of_their_mean_size": 5.7}, "RPBE against r²SCAN+rVV10": {"on_each_member's_sign": {"agree": 2, "disagree": 0}, "on_each_pair's_order": {"agree": 1, "disagree": 0}, "mean_difference": 0.63, "mean_absolute_difference_as_percent_of_the_mean_size": 103.3, "mean_absolute_difference_in_changes_between_members_as_percent_of_their_mean_size": 26.2}}}, {"quantity": "the reaction energy, in eV", "methods_and_checks": ["Plane-wave PAW DFT on slabs in VASP 6.6.1, with no zero-point terms. A learned potential proposed the structures, r²SCAN+rVV10 converged them, and any other method is a single point on those. This sort of step hasn't been checked against measurements. Where 17 saddles from the same search were set against experiments, mostly for small molecules on silicon and metals, r²SCAN+rVV10's energy from the gas was off by 0.38 eV on average (70% of their mean size), and too low in 16. These checks, and any counts of repeated searches, are from calculations in our DFT code, another code. The quickest 26 of 28 steps that were searched afresh in both codes had the same sort of outcome, though in one a search found only a part of the path. Their r²SCAN+rVV10 barriers and other energies differed by a mean 0.018 eV (under 2%), and by at most 0.05 eV but for two reaction energies (0.13 and 0.28 eV), whose searches probably found different products. The other 2 weren't compared. RPBE has no dispersion term, so can put a state that dispersion binds, as it does a large adsorbed molecule, far too high. The methods' agreement is therefore also counted without it."], "members": [{"member": "AlN(0001), with NH₂ on three in four of the top Al atoms and NH₃ on the rest; Al and NH₂", "note": "Its own record lists a doubt. It's to the lowest product found. The path's own is -1.65 eV in r²SCAN+rVV10.", "r²SCAN+rVV10": -1.71, "HSE06-D3(BJ)": -1.56, "rev-vdW-DF2": -1.66, "RPBE": -1.95}, {"member": "AlN(10-10), with one NH₂ on each top Al and one H on each top N; Al and NH₂", "note": "Its own record lists a doubt.", "r²SCAN+rVV10": -1.44, "HSE06-D3(BJ)": -1.31, "rev-vdW-DF2": -1.37, "RPBE": -1.57}, {"member": "GaN(10-10), with one NH₂ on each top Ga and one H on each top N; Ga and NH₂", "note": "Its own record lists a doubt.", "r²SCAN+rVV10": -0.94, "HSE06-D3(BJ)": -0.84, "rev-vdW-DF2": -0.9, "RPBE": -1.08}], "agreement": {"margin": 0.03, "all methods but RPBE": {"on_each_member's_sign": {"agree": 3, "disagree": 0}, "on_each_pair's_order": {"agree": 3, "disagree": 0}}, "all methods": {"on_each_member's_sign": {"agree": 3, "disagree": 0}, "on_each_pair's_order": {"agree": 3, "disagree": 0}}, "HSE06-D3(BJ) against r²SCAN+rVV10": {"on_each_member's_sign": {"agree": 3, "disagree": 0}, "on_each_pair's_order": {"agree": 3, "disagree": 0}, "mean_difference": 0.127, "mean_absolute_difference_as_percent_of_the_mean_size": 9.3, "mean_absolute_difference_in_changes_between_members_as_percent_of_their_mean_size": 6.5}, "rev-vdW-DF2 against r²SCAN+rVV10": {"on_each_member's_sign": {"agree": 3, "disagree": 0}, "on_each_pair's_order": {"agree": 3, "disagree": 0}, "mean_difference": 0.0533, "mean_absolute_difference_as_percent_of_the_mean_size": 3.9, "mean_absolute_difference_in_changes_between_members_as_percent_of_their_mean_size": 3.9}, "RPBE against r²SCAN+rVV10": {"on_each_member's_sign": {"agree": 3, "disagree": 0}, "on_each_pair's_order": {"agree": 3, "disagree": 0}, "mean_difference": -0.17, "mean_absolute_difference_as_percent_of_the_mean_size": 12.5, "mean_absolute_difference_in_changes_between_members_as_percent_of_their_mean_size": 14.3}}}]}